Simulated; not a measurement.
{"formula": "Ba2MgZrS5", "space_group": "Cmc2_1", "property": "spin–orbit splittings at the band edges", "method": {"name": "r²SCAN with spin–orbit coupling", "program": "dft", "known_error": "In our tests on 11 semiconductors with no atom heavier than tellurium, r²SCAN's split-off energies were typically 5% under the measured ones (in Carrier and Wei, arXiv:cond-mat/0403409), while its gaps are usually too narrow, and its spin splittings have had only one test against measurement (Sakano et al., arXiv:1205.3005)."}, "notes": ["The bands, and so the gap, were made self-consistent with spin–orbit coupling, with no atom moved.", "Coordinates of k are in the reciprocal axes of the conventional cell.", "The remaining notes are on the crystal's structure and ground state.", "The gap in r²SCAN+rVV10 is typically 20 to 30% too narrow, by our tests."], "caution": "Some of these results are doubtful; see the notes after them.", "structure": {"cell": {"a": 4.024, "b": 17.643, "c": 12.822}, "sites": [["Ba", "4a", 0, 0.1071, 0], ["Ba", "4a", 0, 0.1303, 0.378], ["Mg", "4a", 0, 0.4456, 0.2342], ["Zr", "4a", 0, 0.212, 0.6677], ["S", "4a", 0, 0.0644, 0.6317], ["S", "4a", 0, 0.283, 0.0366], ["S", "4a", 0, 0.3073, 0.3023], ["S", "4a", 0, 0.3515, 0.684], ["S", "4a", 0, 0.498, 0.9012]], "relaxed_in": "r²SCAN+rVV10", "starting_structure": "a calculated one from the Alexandria database"}, "values": {"r²SCAN_gap_without_the_coupling_eV": 1.43, "r²SCAN_gap_with_the_coupling_eV": 1.41, "valence_top_at": "Γ", "conduction_bottom_at": "zone-boundary point k = (0, 1, 0)", "valence_spin_splitting_meV": 0, "valence_spin_splitting_coefficient_α_eV_Å": 0.06, "conduction_spin_splitting_meV": 0, "conduction_spin_splitting_coefficient_α_eV_Å": "under 0.05"}, "ground_state": {"method": "r²SCAN+rVV10", "program": "dft", "energy_above_hull_meV_per_atom": 39, "magnetic_order": "none"}, "notes_on_the_results": {"notes": ["Without the coupling, the valence edge at Γ has three levels within 142 meV. With it, the second pair of levels there lies 106 meV lower than the first, and the third 184 meV lower. The closest fit to one threefold level has a split-off energy of 91 meV. That doesn't count as a value, since without the coupling another level lies only 130 meV beyond them, and may be among those pairs.", "Without the coupling, the conduction edge isn't a threefold level that lies clear of the other bands, so it gets no split-off energy.", "Spins at the valence edge: the band's two branches lie within 1 meV of each other. Near Γ they part by 2αk, with a linear coefficient α of 0.06 eV Å along [0 1 0], under 0.05 along [1 0 0], and next to nothing at right angles to both. The spins turn the opposite way to k as k goes round the point, in Dresselhaus's pattern. Their component along any one axis makes up at most 63% of their squared length, with each direction of k weighted by its splitting squared. But the spin–orbit field that splits the branches keeps less to one axis than the spins do, since they follow it more fully along some axes than along others. The field's share, which is the largest α² over the sum of α² along α's three principal axes, is 58%, and counts as the overall share. Rashba's pattern makes up 2% of the spins' squared length, with the same weights.", "Spins at the conduction edge: the band's two branches lie within 1 meV of each other. Near the zone-boundary point k = (0, 1, 0) they have no splitting that is linear in k, or one with a coefficient under 0.05 eV Å. The fit gives about 0.011, which is too small to be resolved here."]}, "run_times": {"this_property": ["r²SCAN single point (18 atoms, 24 k-points): 17 s on 4 vCPUs (AMD EPYC).", "r²SCAN single point (18 atoms, 120 k-points): 11 s on 16 vCPUs (AMD EPYC).", "r²SCAN single point with band energies (18 atoms, 24 k-points, bands at 48 k-points): 14 s on 16 vCPUs (AMD EPYC).", "r²SCAN single point with band energies (18 atoms, 24 k-points, bands at 8 k-points): 29 s on 4 vCPUs (AMD EPYC).", "r²SCAN+SOC single point with band energies (18 atoms, 24 k-points, with a search for the band edges over many further k-points): 93 s on 16 vCPUs (AMD EPYC).", "Together these used 35 vCPU-minutes."]}}